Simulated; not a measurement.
{"formula": "Ba3SrSi2", "space_group": "Pmc2_1", "property": "phonon spectrum", "method": {"name": "harmonic phonons by finite displacements in r²SCAN", "program": "The DFT code for the forces and phonopy 4.13 for the interpolation, with our own scripts for the force constants and sums", "known_error": "In our tests of r²SCAN on insulators without moments, the highest optical frequency at Γ, without any longitudinal shift, was typically 1.3% from the measured one (91 crystals) and the entropy at 298 K 1.2% (62), with nine in ten within about 6 and 4%, but one soft polar mode was 30% too low."}, "notes": ["The force constants are from frozen waves at 8 distinct wavevectors, on a superlattice that is at least 10 Å across.", "The LO–TO splitting is from Born charges and ε∞ found by perturbation theory with r²SCAN.", "The optical frequencies at Γ are without the shift of the longitudinal modes.", "The sums over the modes are given whether or not the crystal survives to each temperature, and leave out anharmonicity and thermal expansion.", "An instability between the calculated wavevectors could be missed, as could a weak one to a uniform strain.", "The Debye temperature is that of a Debye spectrum with the same mean frequency, and can lie far from the usual one, which rests on the sound waves.", "The dispersion's lines are in the reciprocal axes of the conventional cell, and run from Γ up to the wave that doubles the primitive cell. A point with * is interpolated, which is least sure for the lowest branches, and can make a real mode imaginary. At ζ = 0 the longitudinal modes have their shift for that direction.", "Wavevectors q are in the reciprocal axes of the conventional cell."], "caution": "The crystal's structure or ground state is in some doubt; see the notes after the results.", "structure": {"cell": {"a": 5.372, "b": 10.114, "c": 8.278}, "sites": [["Ba", "2a", 0, 0.0798, 0], ["Ba", "2a", 0, 0.3345, 0.3673], ["Ba", "2b", 0.5, 0.1685, 0.6642], ["Sr", "2b", 0.5, 0.4166, 0.0308], ["Si", "2a", 0, 0.3514, 0.7741], ["Si", "2b", 0.5, 0.1528, 0.2586]], "relaxed_in": "r²SCAN", "starting_structure": "a calculated one from the Alexandria database"}, "values": {"has_imaginary_modes": false, "highest_frequency_cm-1": 233, "optical_frequencies_at_gamma_cm-1": [39, 47, 48, 51, 54, 58, 61, 62, 73, 73, 75, 78, 80, 80, 85, 96, 96, 96, 100, 102, 112, 152, 156, 157, 166, 169, 169, 177, 185, 193, 194, 218, 221], "highest_longitudinal_frequency_at_gamma_cm-1": 231, "frequencies_at_zone_boundary_cm-1": {"q = (0, 1/2, 0)": [20, 24, 28, 31, 42, 46, 60, 60, 62, 64, 65, 66, 70, 73, 76, 82, 83, 83, 84, 95, 96, 101, 104, 111, 153, 157, 158, 159, 170, 177, 182, 187, 200, 205, 224, 233], "q = (1/2, 0, 1/2)": [28, 28, 32, 32, 57, 57, 59, 59, 60, 60, 62, 62, 67, 67, 72, 72, 89, 89, 90, 90, 107, 107, 114, 114, 158, 158, 162, 162, 183, 183, 196, 196, 199, 199, 210, 210], "q = (0, 0, 1/2)": [30, 30, 36, 36, 39, 39, 54, 54, 57, 57, 65, 65, 71, 71, 72, 72, 79, 79, 92, 92, 95, 95, 107, 107, 154, 154, 166, 166, 173, 173, 187, 187, 207, 207, 222, 222], "q = (1/2, 1/2, 1/2)": [30, 30, 35, 35, 53, 53, 53, 53, 60, 60, 65, 65, 71, 71, 76, 76, 87, 87, 90, 90, 106, 106, 111, 111, 157, 157, 162, 162, 178, 178, 191, 191, 202, 202, 214, 214], "q = (1/2, 1/2, 0)": [31, 39, 45, 45, 50, 53, 57, 57, 59, 60, 61, 64, 73, 80, 81, 82, 90, 91, 93, 94, 100, 100, 101, 115, 162, 165, 167, 169, 173, 175, 187, 189, 192, 204, 208, 218], "q = (1/2, 0, 0)": [32, 42, 45, 46, 46, 49, 50, 51, 57, 61, 63, 72, 73, 78, 81, 81, 88, 89, 97, 98, 99, 102, 105, 116, 163, 166, 166, 168, 172, 178, 188, 192, 196, 205, 207, 211], "q = (0, 1/2, 1/2)": [34, 34, 35, 35, 42, 42, 53, 53, 58, 58, 66, 66, 74, 74, 75, 75, 82, 82, 90, 90, 92, 92, 102, 102, 155, 155, 163, 163, 173, 173, 183, 183, 208, 208, 226, 226]}, "dispersion_cm-1": {"(ζ, 0, 0)": {"ζ = 0": [0, 0, 0, 39, 47, 48, 51, 54, 58, 61, 62, 73, 73, 75, 80, 80, 83, 85, 96, 96, 99, 100, 102, 112, 156, 157, 164, 166, 169, 177, 185, 193, 194, 212, 218, 221], "ζ = 1/4*": [25, 30, 38, 43, 46, 46, 51, 54, 55, 62, 66, 69, 71, 74, 80, 84, 87, 92, 94, 95, 100, 102, 105, 111, 159, 163, 165, 169, 176, 178, 183, 190, 192, 212, 213, 214], "ζ = 1/2": [32, 42, 45, 46, 46, 49, 50, 51, 57, 61, 63, 72, 73, 78, 81, 81, 88, 89, 97, 98, 99, 102, 105, 116, 163, 166, 166, 168, 172, 178, 188, 192, 196, 205, 207, 211]}, "(0, ζ, 0)": {"ζ = 0": [0, 0, 0, 39, 48, 49, 51, 54, 58, 61, 62, 73, 73, 75, 78, 80, 80, 85, 96, 96, 97, 100, 102, 112, 152, 156, 157, 168, 169, 169, 177, 192, 193, 215, 221, 231], "ζ = 1/4*": [11, 15, 26, 33, 41, 48, 53, 59, 61, 62, 64, 71, 72, 76, 76, 79, 81, 85, 88, 96, 96, 100, 104, 112, 152, 157, 157, 163, 169, 176, 177, 190, 196, 211, 223, 232], "ζ = 1/2": [20, 24, 28, 31, 42, 46, 60, 60, 62, 64, 65, 66, 70, 73, 76, 82, 83, 83, 84, 95, 96, 101, 104, 111, 153, 157, 158, 159, 170, 177, 182, 187, 200, 205, 224, 233]}, "(0, 0, ζ)": {"ζ = 0": [0, 0, 0, 39, 47, 48, 52, 54, 58, 61, 62, 73, 74, 75, 78, 80, 81, 85, 96, 96, 96, 100, 102, 112, 152, 157, 166, 168, 169, 177, 185, 193, 194, 207, 218, 223], "ζ = 1/4*": [17, 21, 27, 40, 41, 43, 51, 54, 60, 61, 63, 67, 69, 72, 75, 81, 82, 86, 87, 92, 96, 101, 105, 108, 153, 156, 165, 168, 170, 176, 186, 190, 199, 208, 220, 223], "ζ = 1/2": [30, 30, 36, 36, 39, 39, 54, 54, 57, 57, 65, 65, 71, 71, 72, 72, 79, 79, 92, 92, 95, 95, 107, 107, 154, 154, 166, 166, 173, 173, 187, 187, 207, 207, 222, 222]}}, "density_of_states": {"bin_width_cm-1": 20, "percent_of_modes": [1, 9, 16, 17, 16, 9, 0, 5, 12, 8, 8, 2]}, "mean_frequency_cm-1": 107, "mean_frequency_by_element_cm-1": {"Ba": 72, "Sr": 78, "Si": 175}, "debye_temperature_of_the_mean_frequency_K": 206, "widest_gap_cm-1": 36, "branch_groups": [{"branches": 24, "range_cm-1": [0, 116], "kinetic_energy_percent": {"Ba": 72, "Sr": 24}}, {"branches": 12, "range_cm-1": [152, 233], "kinetic_energy_percent": {"Si": 92}}], "zero_point_energy_meV_per_atom": 20.0, "vibrational_free_energy_meV_per_atom": {"50 K": 18, "100 K": 10, "200 K": -20, "298 K": -62, "600 K": -236, "1000 K": -525}, "vibrational_entropy_J_per_K_mol_atoms": {"50 K": 9.4, "100 K": 21.0, "200 K": 36.3, "298 K": 45.8, "600 K": 63.0, "1000 K": 75.7}, "isochoric_heat_capacity_J_per_K_mol_atoms": {"50 K": 13.2, "100 K": 20.0, "200 K": 23.4, "298 K": 24.2, "600 K": 24.8, "1000 K": 24.9}, "isochoric_specific_heat_at_298_K_J_per_g_K": 0.262, "mean_on_site_force_constant_N_per_m": {"Ba": 51, "Sr": 37, "Si": 53}, "rms_displacement_along_one_axis_at_298_K_Å": {"Ba": 0.139, "Sr": 0.158, "Si": 0.137}, "rms_displacement_along_one_axis_at_0_K_Å": {"Ba": 0.046, "Sr": 0.054, "Si": 0.063}, "rms_displacement_by_axis_at_298_K_Å": {"Ba": {"a": 0.136, "b": 0.131, "c": 0.15}, "Sr": {"a": 0.181, "b": 0.149, "c": 0.142}, "Si": {"a": 0.137, "b": 0.13, "c": 0.144}}}, "ground_state": {"method": "r²SCAN", "program": "dft", "energy_above_hull_meV_per_atom": 34, "magnetic_order": "none"}, "notes_on_the_results": {"notes": ["The zone's boundary is listed only where a wave doubles the cell. The softest mode there has 77% of its kinetic energy on Ba, 13% on Sr and 11% on Si, and moves the atoms mostly along a.", "The remaining notes are on the crystal's structure and ground state.", "In r²SCAN, a gap as narrow as this crystal's is often half the real one, or less."]}, "run_times": {"this_property": ["r²SCAN single point (12 atoms, 128 k-points): 35 s on 4 vCPUs (AMD EPYC).", "r²SCAN single point, 98 runs: from 16 s (12 atoms, 128 k-points) to 63 s (24 atoms, 64 k-points) on 16 vCPUs, summing to 61 min.", "r²SCAN DFPT permittivity and Born charges with their ground state (12 atoms, 90 k-points, 350-point k-mesh for the density and further k-points of its own for the field's response): 3.7 min on 16 vCPUs (AMD EPYC).", "phonopy, phonon spectrum and thermal properties from given force constants (12 atoms): 3 s on 4 vCPUs (AMD EPYC).", "phonopy, phonon density of states from given force constants (12 atoms): 2 s on 4 vCPUs (AMD EPYC).", "phonopy, phonon dispersion from given force constants (12 atoms): 2 s on 4 vCPUs (AMD EPYC).", "Together these used 17 vCPU-hours."]}}